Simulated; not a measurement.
{"formula": "LaInO3", "space_group": "P6_3/mmc", "property": "band gap under pressure", "method": {"name": "r²SCAN, from cells of slightly less and more volume with the shape and atoms relaxed, at 0 K", "program": "dft", "known_error": "In our tests of r²SCAN on nine mostly stiff crystals without moments, the gap's dE/d ln V was on average 1.0 eV from the measured one and its dE/dP 7 meV per GPa, though a soft crystal's error per GPa can be many times that."}, "notes": ["The remaining notes are on the crystal's structure and ground state.", "The gap in r²SCAN is typically 20 to 30% too narrow, by our tests."], "values": {"gap_slope_with_pressure_meV_per_GPa": 28.2, "gap_slope_with_log_volume_eV": -3.99, "least_direct_gap_slope_with_log_volume_eV": -5.68, "hydrostatic_bulk_modulus_GPa": 142}, "structure": {"cell": {"a": 3.837, "c": 12.318}, "sites": [["La", "2a", 0, 0, 0], ["In", "2c", "1/3", "2/3", 0.25], ["O", "2b", 0, 0, 0.25], ["O", "4f", "1/3", "2/3", 0.0818]], "relaxed_in": "r²SCAN", "starting_structure": "a calculated one from the Alexandria database"}, "ground_state": {"method": "r²SCAN", "program": "dft", "energy_above_hull_meV_per_atom": 30, "band_gap_eV": 2.72, "magnetic_order": "none"}, "notes_on_the_results": {"notes": ["With 2% less and more volume (steps of 0.02 in ln V), and the shape and atoms relaxed, the pressure changes by +2.95 and −2.71 GPa, which is a bulk modulus of 142 GPa. Each 1% of volume changes a by 0.32% and c by 0.36%.", "The r²SCAN gap changes by +79 meV when squeezed and by −80 meV when stretched, so dE/d ln V is −3.99 eV and dE/dP is 28.2 meV per GPa.", "The least direct gap changes by +114 meV when squeezed and by −113 meV when stretched, so its dE/d ln V is −5.68 eV and its dE/dP is 40.1 meV per GPa.", "The remaining notes are on the crystal's structure and ground state.", "The crystal lies 30 meV per atom above another structure of this formula, a measured one (COD 2013696) in space group Pnma."]}, "run_times": {"this_property": ["r²SCAN relaxation in a fixed cell, 5 runs (10 atoms, 300 k-points): from 9 s (1 step) to 14 s (3 steps) on 4 vCPUs (AMD EPYC), summing to 57 s.", "r²SCAN single point with band energies, 3 runs (10 atoms, 72 k-points, bands at 40 k-points): 8 to 9 s each on 4 vCPUs (AMD EPYC), summing to 26 s.", "Together these used 5.5 vCPU-minutes."]}}